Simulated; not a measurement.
{"formula": "Bi2OS2", "space_group": "P4/nmm", "property": "Raman spectrum", "method": {"name": "harmonic modes at Γ, from force constants by displacements in r²SCAN+rVV10, and Born charges and Raman tensors by perturbation theory in r²SCAN, with Placzek's formula for a powder's areas at 532 nm and 300 K, off resonance", "program": "The DFT code, with our own scripts for the modes, their symmetries and their areas", "known_error": "In our tests on 40 insulators, half of 110 measured Raman lines were met within 1.4%, and nine in ten within 7%; the line of largest area was the one that is measured strongest in 8 of 10 crystals (whose spectra we took from memory), and no efficiency was set against a measured one."}, "notes": ["Strongest means of largest area. Widths aren't calculated, and a narrow line may stand taller.", "The vibrations are calculated without spin–orbit coupling, which can shift them with such heavy atoms.", "The remaining notes are on the crystal's structure and ground state.", "The ground state's two gaps alone don't show whether spin–orbit coupling has inverted the bands.", "Without spin–orbit coupling, the gap in r²SCAN+rVV10 of a compound of Pb, Bi or Po can be far wider than the real one, as it is in PbTe and Bi₂Te₃.", "With spin–orbit coupling a gap in r²SCAN+rVV10 is usually too narrow, unless the bands are inverted, so it needn't be nearer the real one than the gap without."], "caution": "Some of these results are doubtful; see the notes after them.", "values": {"lines_allowed_by_symmetry": 10, "strongest_line_cm-1": 85, "strongest_line_percent_of_area": 39, "strongest_line_efficiency_1e-9_per_cm_per_sr": 23000, "total_efficiency_1e-9_per_cm_per_sr": 59000, "lines": [{"frequency_cm-1": 61, "symmetry": "Eg", "area_percent_of_strongest": 5, "kinetic_energy_and_motion": "Bi 99%"}, {"frequency_cm-1": 71, "symmetry": "A1g", "area_percent_of_strongest": 25, "kinetic_energy_and_motion": "Bi 86%"}, {"frequency_cm-1": 85, "symmetry": "Eg", "area_percent_of_strongest": 100, "kinetic_energy_and_motion": "S 96%"}, {"frequency_cm-1": 132, "symmetry": "A1g", "area_percent_of_strongest": 81, "kinetic_energy_and_motion": "S 88%"}, {"frequency_cm-1": 139, "symmetry": "Eg", "area_percent_of_strongest": 22, "kinetic_energy_and_motion": "S 98%"}, {"frequency_cm-1": 357, "symmetry": "A1g", "area_percent_of_strongest": 20, "kinetic_energy_and_motion": "S 91%"}], "other_lines_cm-1": [30, 153, 377, 419], "optical_modes_by_where_symmetry_allows_them": {"Raman": "4A1g + B1g + 5Eg", "infrared": "4A2u + 4Eu"}, "mean_electronic_permittivity": 13.56}, "structure": {"origin_choice": 2, "cell": {"a": 3.948, "c": 13.913}, "sites": [["Bi", "2c", 0.25, 0.25, 0.0898], ["Bi", "2c", 0.25, 0.25, 0.6331], ["O", "2a", 0.75, 0.25, 0], ["S", "2c", 0.25, 0.25, 0.3924], ["S", "2c", 0.25, 0.25, 0.8129]], "relaxed_in": "r²SCAN+rVV10", "starting_structure": "a calculated one from the Materials Project"}, "ground_state": {"method": "r²SCAN+rVV10", "program": "dft", "energy_above_hull_meV_per_atom": 0, "magnetic_order": "none"}, "notes_on_the_results": {"notes": ["Of the 10 lines, 6 are described in full. What is described has about 99% of the area, and takes in every line above 50 cm⁻¹ that has 3% of the strongest one's area or more.", "Its lines under 50 cm⁻¹ aren't counted among the strongest, in the shares or in the efficiencies. They lie close to the laser's own line, and their areas go nearly as the inverse square of an unsure frequency. As calculated, and in percent of the strongest line above 50 cm⁻¹, the area is 9 at 30 cm⁻¹.", "The line at 132 cm⁻¹ is 81% as strong as the strongest, so a small error could make them change places.", "With a least direct gap of only 1.08 eV in r²SCAN+rVV10, the Raman strengths are rough, and in our test a gap of 1.2 eV gave ZnO the wrong strongest line. They grow fast as a gap narrows, so any error in the gap shows in them, and a laser of 2.33 eV that is near the real gap, or above it, gives other strengths, by resonance.", "A separate calculation of its harmonic spectrum, by frozen waves, found no imaginary mode at its own wavevectors."]}, "run_times": {"this_property": ["r²SCAN+rVV10 finite-difference Γ-point phonons with their ground state, 2 runs (10 atoms): 2.6 min (128 k-points) and 3.5 min (400 k-points) on 16 vCPUs (AMD EPYC).", "r²SCAN DFPT permittivity and Born charges with their ground state (10 atoms, 128 k-points, 672-point k-mesh for the field's response in a reduced basis): 7.5 min on 16 vCPUs (AMD EPYC).", "r²SCAN DFPT Raman tensors and χ⁽²⁾ with their ground state, 3 runs (10 atoms): from 7.1 min (192 k-points, 784-point k-mesh for the field's response in a reduced basis) to 14 min (363 k-points, 784-point k-mesh for the field's response in a reduced basis) on 16 vCPUs (AMD EPYC), summing to 29 min.", "Together these used 11 vCPU-hours."]}}